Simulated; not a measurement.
{"formula": "FeAs4", "space_group": "C222_1", "property": "point defect", "of": {"defect": "Se on As's site", "site": ["As", "8c", 0.1815, 0.1881, 0.6242]}, "method": {"name": "r²SCAN supercell at one k-point, searched from several starting structures in PBEsol, corrected for its size, and set against HSE06's band edges", "program": "VASP 6.6.1, with our DFT code for the band edges and the permittivity, and pydefect 0.10.1 for the correction"}, "notes": ["Charges from +1 to −1 were calculated, in a supercell of 60 atoms whose images lie 11.0 Å apart. There, at one mean-value k-point, away from Γ, VASP relaxed eleven defect structures with PBEsol, and then, with r²SCAN, the best at each charge that the defect held. A relaxation stops, often at its first step in the second functional, once it is predicted to gain under 4 meV more in the first or 8 meV in the second, and that gain is counted. One that runs out of steps may have up to 50 meV left. The size correction (after Kumagai and Oba) uses a static permittivity of 28 to 33 by axis. Of two sites it is on the one that is lowest at a charge of +1, by 0.10 eV in PBEsol. Its other charges were started only there, and on another site its levels may differ.", "The remaining notes are on the crystal's structure and ground state.", "r²SCAN puts the magnetic metals Cr, Fe and Co too low in energy beside many of their compounds, so one that has been made can seem unstable, most of all where that element is among its competing phases."], "caution": "Some of these results are doubtful; see the notes after them.", "values": {"host_band_gap_eV": 1.5, "stable_charges": [1, 0], "transition_levels": [{"charges": "+1/0", "above_valence_band_eV": 1.4, "below_conduction_band_eV": 0.1, "kind": "probably a shallow donor"}], "formation_energy_with_fermi_level_at_valence_band_top_eV": {"+1": -0.19, "0": 1.21}, "formation_energy_with_fermi_level_in_mid_gap_eV": 0.56, "growth_for_these_energies": {"favours_the_defect": "most", "chemical_potentials_from_elements_at_0_K_eV": {"Se": -0.45, "As": 0.0}, "in_equilibrium_with": ["the phases into which the crystal would decompose, in its place", "elemental As", "solid FeAs₂ from the Materials Project", "solid Fe₄Se₅ from our own calculations"]}, "unpaired_electrons": {"+1": 0, "0": 1}}, "structure": {"cell": {"a": 5.389, "b": 10.97, "c": 5.931}, "sites": [["Fe", "4b", 0, 0.1787, 0.25], ["As", "8c", 0.1815, 0.1881, 0.6242], ["As", "8c", 0.2189, 0.4772, 0.7022]], "relaxed_in": "r²SCAN", "starting_structure": "a calculated one from the Alexandria database"}, "ground_state": {"method": "r²SCAN", "program": "our DFT code", "energy_above_hull_meV_per_atom": 30, "magnetic_order": "none"}, "notes_on_the_results": {"notes": ["Aligned by the mean electrostatic potential, HSE06's valence-band top lies 0.59 eV below r²SCAN's, and its conduction-band bottom 0.36 eV above r²SCAN's, whose gap is 0.55 eV with the supercell's settings. Unless it is said below, a deep level stays put while those edges move, so its depth changes by that edge's shift.", "At a charge of 0 the electron has a wide orbital made of the band's own states, so that electron's energy is counted from the conduction-band bottom, and moves with it from r²SCAN to HSE06.", "At a charge of +1, it has 2 Fe at 2.38 to 2.45 Å and 2 As at 2.50 to 2.64 Å, where As had 2 Fe at 2.37 to 2.43 Å and 2 As at 2.46 to 2.59 Å. At a charge of 0, with one unpaired electron and 53% of the atoms' spin on three Fe, it has 2 Fe at 2.39 to 2.44 Å and 2 As at 2.49 to 2.73 Å, where As had 2 Fe at 2.37 to 2.43 Å and 2 As at 2.46 to 2.59 Å.", "These energies put the crystal 30 meV per atom above its competing phases of other formulas, so it is taken as level with them, which narrows the chemical potentials' range or fixes them.", "This method has missed carriers that trap themselves on low-spin Co in its oxides, so it may miss one on Fe here, and a level near a band edge may in truth be deeper. At a charge of −1 the extra electrons spread widely from each of the search's usual starting structures that settled in PBEsol, whose conduction band lies too low. So four distorted starting structures were relaxed again at a k-point where that band lies 0.15 eV higher. None gave a settled structure with those electrons localised in the gap. A DX centre isn't ruled out.", "With the Fermi level at the valence-band top, the formation energy is 2.82 eV at a charge of −1. By these runs that charge is never stable, and in a larger cell the defect may not keep it.", "With the Fermi level less than 0.19 eV above the valence-band top its energy is below zero, so it would form until it had pushed the Fermi level back.", "The level (+1/0) is probably shallow, since nearly all of its depth is the correction for the cell's size. Only the nearest neighbours are listed, so longer bonds may be left out. HSE06 may make the gap of a non-magnetic compound of Fe far too wide, as it does pyrite's by over 1 eV, so levels may lie nearer one edge or both than is given. The edges' error also passes into the formation energies of charged states, and of those with a shallow or localised carrier.", "The remaining notes are on the crystal's structure and ground state.", "Another structure of this formula, one built by analogy with a form of FeP₄, in space group C2/c, lies 13 meV per atom below the crystal.", "At its size, the gap in r²SCAN is typically 20 to 40% too narrow, by our tests, and can be under half the real one."], "on_the_method": {"known_error": "Twenty donors' levels were 0.15 eV from measured ones on average, but the seven deeper than 0.1 eV were 0.4 off and the worst 1.4; formation energies were 0.5 eV off for Schottky and Frenkel pairs, nearly all in halides, and a like calculation of neutral oxygen vacancies was 0.8 eV off."}}, "run_times": {"this_property": ["Our DFT code, r²SCAN single point (10 atoms, 72 k-points): 19 s on 4 vCPUs (Intel Xeon).", "Our DFT code, HSE06 single point with band energies (10 atoms, 90 k-points, bands at 10 k-points): 3.8 min on 16 vCPUs (Intel Xeon).", "Our DFT code, r²SCAN single point with band energies (10 atoms, 135 k-points, bands at 4 k-points): 19 s on 4 vCPUs (Intel Xeon).", "Our DFT code, r²SCAN DFPT Γ-point phonons, permittivity and Born charges with their ground state (10 atoms, 240 k-points, further k-points of its own for the field's response): 72 s on 16 vCPUs (Intel Xeon).", "pydefect, finite-size charge corrections, 11 runs: 2 to 3 s each on 4 vCPUs, summing to 26 s.", "Its runs, timed or not, include those on the perfect crystal, and any on an element, but not those behind its hull of competing phases."]}}